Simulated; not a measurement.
{"formula": "Zn3In2Se6", "space_group": "R3", "property": "point defect", "of": {"defect": "Zn vacancy"}, "method": {"name": "r²SCAN+rVV10 supercell at one k-point, searched from several starting structures in PBEsol, corrected for its size, and set against HSE06's band edges", "program": "VASP 6.6.1, with our DFT code for the band edges and the permittivity, and pydefect 0.10.1 for the correction"}, "notes": ["Charges from +4 to −2 were calculated, in a supercell of 55 atoms whose images lie 10.4 Å apart. There, at one mean-value k-point, away from Γ, VASP relaxed 38 defect structures with PBEsol, and then, with r²SCAN+rVV10, the best at each charge that the defect held. A relaxation stops, often at its first step in the second functional, once it is predicted to gain under 4 meV more in the first or 8 meV in the second, and that gain is counted. One that runs out of steps may have up to 50 meV left. The size correction (after Kumagai and Oba) uses a static permittivity of 9.7 to 11.1 by axis.", "At a charge of 0 or above, the vacancy's holes can bond the anions around it in many ways. So further starting structures brought those anions together, or moved one towards the empty site. The most promising new structures, if any, were also relaxed in r²SCAN+rVV10, and count where it finds them clearly lower. A still lower one isn't ruled out.", "Only the nearest neighbours are listed, so longer bonds may be left out.", "The remaining notes are on the crystal's structure and ground state.", "The gap in r²SCAN+rVV10 is typically 20 to 30% too narrow, by our tests."], "caution": "Some of these results are doubtful; see the notes after them.", "values": {"host_band_gap_eV": 1.88, "stable_charges": [0, -1, -2], "transition_levels": [{"charges": "0/-1", "above_valence_band_eV": 0.82, "below_conduction_band_eV": 1.06}, {"charges": "-1/-2", "above_valence_band_eV": 1.3, "below_conduction_band_eV": 0.58}], "formation_energy_with_fermi_level_at_valence_band_top_eV": {"+3": 1.92, "+2": 1.5, "0": 1.32, "-1": 2.15, "-2": 3.45}, "formation_energy_with_fermi_level_in_mid_gap_eV": 1.21, "growth_for_these_energies": {"favours_the_defect": "most", "chemical_potentials_from_elements_at_0_K_eV": {"Zn": -1.66}, "in_equilibrium_with": ["the phases into which the crystal would decompose, in its place", "elemental Se", "solid ZnSe from the Materials Project"]}, "opposite_growth": {"chemical_potentials_from_elements_at_0_K_eV": {"Zn": -0.77}, "in_equilibrium_with": ["the phases into which the crystal would decompose, in its place", "solid ZnSe from the Materials Project", "solid ZnIn₂Se₄ from the Materials Project", "solid InSe from the Materials Project"], "adds_to_formation_energy_eV": 0.89}, "unpaired_electrons": {"0": 0, "-1": 1, "-2": 0}, "capture_of_a_carrier": {"charge_before": 0, "captures": "electron", "zero_phonon_line_eV": 1.06, "relaxation_energy_eV": 0.95, "mean_phonon_energy_meV": 18, "huang_rhys_factor": 53.5, "classical_barrier_to_nonradiative_capture_eV": 0.0, "emission_peak_if_radiative_eV": null, "emission_width_at_300_K_eV": null}}, "structure": {"cell": {"a": 6.956, "c": 19.848}, "sites": [["Zn", "9b", 0.0016, 0.3139, 0], ["In", "3a", 0, 0, 0.1632], ["In", "3a", 0, 0, 0.4964], ["Se", "3a", 0, 0, 0.2957], ["Se", "3a", 0, 0, 0.6279], ["Se", "3a", 0, 0, 0.9503], ["Se", "9b", 0.0363, 0.3699, 0.456]], "relaxed_in": "r²SCAN+rVV10", "starting_structure": "a calculated one, made by putting other elements into a structure from the Materials Project or the Crystallography Open Database and relaxing it with the learned potential PET-OMat"}, "ground_state": {"method": "r²SCAN+rVV10", "program": "our DFT code", "energy_above_hull_meV_per_atom": 19, "magnetic_order": "none"}, "notes_on_the_results": {"notes": ["Aligned by the mean electrostatic potential, HSE06's valence-band top lies 0.30 eV below r²SCAN+rVV10's, and its conduction-band bottom 0.20 eV above r²SCAN+rVV10's, whose gap is 1.38 eV with the supercell's settings. Unless it is said below, a deep level stays put while those edges move, so its depth changes by that edge's shift.", "No positive state was found to be stable in the gap (though the crossing (+2/0) lies only 0.09 eV inside the valence band).", "At a charge of −2, its 4 nearest Se (at first 2.39 to 2.52 Å away) move about 0.1 Å inwards. At a charge of −1, with one unpaired electron and 88% of the atoms' spin on two Se, its 4 nearest Se (at first 2.39 to 2.52 Å away) move by up to 0.4 Å inwards. At a charge of 0, one Se atom nearby moves 1.0 Å towards the site, and then has 1 Se at 2.44 Å and 2 Zn at 2.50 to 2.54 Å, while one other Se atom moves 0.8 Å towards the site.", "At a charge of +2 it or the atoms near it can rearrange, but the best such structure that was found misses being stable by 0.18 eV where it comes nearest: one Se atom nearby moves 1.9 Å towards the site, and then has 2 Se at 2.40 Å.", "These energies put the crystal 19 meV per atom above its competing phases of other formulas, which is within the functional's error, so it is taken as level with them, which narrows the chemical potentials' range or fixes them.", "At a charge of 0 the defect can capture an electron from the conduction-band bottom, which frees 1.06 eV. The atoms then move, by 6.8 amu^½ Å in mass-weighted distance, and give 0.95 eV to phonons, so the emission peaks at 0.10 eV. Of that relaxation, 0.07 eV is the correction for the cell's size, mostly for the ions' polarisation beyond it. The motion and its forces are only those within the cell. By the forces that set off that motion, the phonons' mean energy is 18 meV, and so the Huang–Rhys factor is 54. That makes the band 0.31 eV wide at half its height in the cold, and 0.53 eV at 300 K. The two states' parabolas cross 0.00 eV up, which is the classical barrier to capture without light. Any error in HSE06's gap passes into these energies. Stiff modes rule the phonons' mean energy, so the Huang–Rhys factor is a lower bound. By these energies so much of what the capture frees goes to phonons that it would hardly give light, so its peak and width are only for information. In our tests in GaN, this method's emission peaks were 0.15 to 0.9 eV too low.", "With the Fermi level at the valence-band top, the formation energy is 2.63 eV at a charge of +4 and 2.49 eV at +1. By these runs those charges are never stable, and in a larger cell the defect may not keep them.", "With the Fermi level less than 0.16 eV below the conduction-band bottom its energy is below zero, so it would form until it had pushed the Fermi level back."], "on_the_method": {"known_error": "This sort of defect wasn't checked systematically, but donors' levels deeper than 0.1 eV were 0.4 eV from measured ones on average, and anion vacancies' 0.6 eV; formation energies were 0.5 eV off for Schottky and Frenkel pairs, nearly all in halides, and a like calculation of neutral oxygen vacancies was 0.8 eV off."}}, "run_times": {"this_property": ["Our DFT code, r²SCAN single point, 2 runs (11 atoms): 11 s (50 k-points) and 24 s (162 k-points) on 4 vCPUs (AMD EPYC).", "Our DFT code, r²SCAN single point with band energies, 4 runs (11 atoms): from 11 s (50 k-points, bands at 3 k-points) to 28 s (81 k-points, bands at 4 k-points) on 4 vCPUs, summing to 77 s.", "Our DFT code, HSE06 single point (11 atoms, 4×4×4 k-mesh): 53 s on 16 vCPUs (AMD EPYC).", "Our DFT code, r²SCAN DFPT Γ-point phonons, permittivity and Born charges with their ground state (11 atoms, 98 k-points, further k-points of its own for the field's response): 72 s on 16 vCPUs (AMD EPYC).", "pydefect, finite-size charge corrections, 34 runs: 2 to 5 s each on 4 vCPUs, summing to 88 s.", "Its runs, timed or not, include those on the perfect crystal, and any on an element, but not those behind its hull of competing phases."]}}